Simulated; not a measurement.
{"formula": "BaBi2Al2O7", "space_group": "R32", "property": "infrared spectrum", "method": {"name": "r²SCAN, from the harmonic vibrations at Γ and the Born charges", "program": "dft", "known_error": "In our tests of r²SCAN on 200 measured infrared and Raman lines of 41 crystals, half of the frequencies were within 1.6% and nine in ten within 7%, soft ones worst, but no intensity was compared with a measurement."}, "notes": ["By symmetry, the optical modes are 5A1, seen in Raman spectra alone; 6A2, seen in infrared spectra alone; and 11E, seen in both Raman and infrared spectra.", "Only a few kinds of bond are examined in naming a mode's motion, so it may also stretch others.", "The lines are at their harmonic, transverse frequencies. Stability away from Γ wasn't calculated. Intensities are areas, averaged over directions and for a mole of the formula as it's written. A relative one has the largest as 100, and is null where symmetry forbids the line. Brackets give the direction of the field that is absorbed. Only the main shares of the kinetic energy are given.", "The values leave out spin–orbit coupling.", "The remaining notes are on the crystal's structure and ground state.", "With spin–orbit coupling a gap in r²SCAN is usually too narrow, so it needn't be nearer the real one than the gap without."], "caution": "Some of these results are doubtful; see the notes after them.", "values": {"infrared_active_lines": 17, "strongest_line_cm-1": 716, "its_intensity_km_per_mol": 1680, "total_intensity_km_per_mol": 7257, "highest_polar_longitudinal_frequency_cm-1": 961, "lines": [{"frequency_cm-1": 34, "symmetry": "E (⊥ c)", "relative_intensity": 2, "raman_active": true, "kinetic_energy": "Bi 52%, O 40%"}, {"frequency_cm-1": 61, "symmetry": "E (⊥ c)", "relative_intensity": 2, "raman_active": true, "kinetic_energy": "Bi 44%, O 41%"}, {"frequency_cm-1": 94, "symmetry": "A1", "relative_intensity": null, "raman_active": true, "kinetic_energy": "Bi 93%"}, {"frequency_cm-1": 96, "symmetry": "E (⊥ c)", "relative_intensity": 13, "raman_active": true, "kinetic_energy": "Ba 68%, O 20%"}, {"frequency_cm-1": 117, "symmetry": "A2 (∥ c)", "relative_intensity": 7, "raman_active": false, "kinetic_energy": "Ba 74%"}, {"frequency_cm-1": 170, "symmetry": "A2 (∥ c)", "relative_intensity": 1, "raman_active": false, "kinetic_energy": "O 55%, Bi 24%, Al 17%"}, {"frequency_cm-1": 200, "symmetry": "E (⊥ c)", "relative_intensity": 13, "raman_active": true, "kinetic_energy": "O 79%", "motion": "bends Al₂O₇ groups"}, {"frequency_cm-1": 213, "symmetry": "A1", "relative_intensity": null, "raman_active": true, "kinetic_energy": "O 98%", "motion": "bends Al₂O₇ groups"}, {"frequency_cm-1": 235, "symmetry": "E (⊥ c)", "relative_intensity": 0, "raman_active": true, "kinetic_energy": "O 88%", "motion": "bends Al₂O₇ groups"}, {"frequency_cm-1": 240, "symmetry": "A2 (∥ c)", "relative_intensity": 0, "raman_active": false, "kinetic_energy": "O 58%, Al 36%"}, {"frequency_cm-1": 343, "symmetry": "E (⊥ c)", "relative_intensity": 18, "raman_active": true, "kinetic_energy": "O 59%, Al 36%", "motion": "bends Al₂O₇ groups"}, {"frequency_cm-1": 377, "symmetry": "E (⊥ c)", "relative_intensity": 20, "raman_active": true, "kinetic_energy": "O 69%, Al 28%", "motion": "bends Al₂O₇ groups"}, {"frequency_cm-1": 416, "symmetry": "A1", "relative_intensity": null, "raman_active": true, "kinetic_energy": "Al 51%, O 47%", "motion": "stretches Al–O symmetrically"}, {"frequency_cm-1": 512, "symmetry": "E (⊥ c)", "relative_intensity": 17, "raman_active": true, "kinetic_energy": "O 83%", "motion": "bends Al₂O₇ groups"}, {"frequency_cm-1": 520, "symmetry": "E (⊥ c)", "relative_intensity": 54, "raman_active": true, "kinetic_energy": "O 84%", "motion": "bends Al₂O₇ groups"}, {"frequency_cm-1": 528, "symmetry": "A2 (∥ c)", "relative_intensity": 60, "raman_active": false, "kinetic_energy": "O 80%, Al 15%"}, {"frequency_cm-1": 639, "symmetry": "A1", "relative_intensity": null, "raman_active": true, "kinetic_energy": "O 64%, Al 32%", "motion": "bends Al₂O₇ groups"}, {"frequency_cm-1": 715, "symmetry": "E (⊥ c)", "relative_intensity": 97, "raman_active": true, "kinetic_energy": "O 61%, Al 39%", "motion": "stretches Al–O antisymmetrically"}, {"frequency_cm-1": 716, "symmetry": "E (⊥ c)", "relative_intensity": 100, "raman_active": true, "kinetic_energy": "O 61%, Al 39%", "motion": "stretches Al–O antisymmetrically"}, {"frequency_cm-1": 726, "symmetry": "A2 (∥ c)", "relative_intensity": 0, "raman_active": false, "kinetic_energy": "O 94%", "motion": "stretches Al–O symmetrically"}, {"frequency_cm-1": 741, "symmetry": "A1", "relative_intensity": null, "raman_active": true, "kinetic_energy": "O 84%, Al 16%", "motion": "stretches Al–O symmetrically"}, {"frequency_cm-1": 939, "symmetry": "A2 (∥ c)", "relative_intensity": 27, "raman_active": false, "kinetic_energy": "O 82%, Al 18%", "motion": "stretches Al–O antisymmetrically"}]}, "structure": {"cell": {"a": 5.523, "c": 24.166}, "sites": [["Ba", "3a", 0, 0, 0], ["Bi", "6c", 0, 0, 0.2168], ["Al", "6c", 0, 0, 0.4281], ["O", "3b", 0, 0, 0.5], ["O", "18f", 0.0088, 0.3967, 0.0703]], "relaxed_in": "r²SCAN", "starting_structure": "a calculated one from the Open Quantum Materials Database"}, "ground_state": {"method": "r²SCAN", "program": "dft", "energy_above_hull_meV_per_atom": 45, "magnetic_order": "none"}, "notes_on_the_results": {"notes": ["The second strongest line, at 715 cm⁻¹, is 97% as strong as the strongest, so a small error could make them change places.", "The Born charges, as means over directions and each element's atoms, are 2.82 for Ba, 2.75 for Bi, 2.57 for Al and −1.92 for O. A line's dipole needn't follow from the mean Born charges, since their principal values run from 2.05 to 3.09 for Bi, from 1.95 to 2.88 for Al and from −2.90 to −1.08 for O.", "The remaining notes are on the crystal's structure and ground state.", "Without spin–orbit coupling, a wide gap in r²SCAN of an oxide of Bi is typically within about 10% of the measured edge of absorption."]}, "run_times": {"this_property": ["r²SCAN DFPT Γ-point phonons, permittivity and Born charges with their ground state (12 atoms, 49 k-points, further k-points of its own for the field's response): 36 s on 16 vCPUs (Intel Xeon)."]}}